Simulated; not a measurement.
{"series": "Ions by the loss of I from InMe₃₋ₙIₙ, in the gas", "what_changes": "the number of Me ligands that I replaces, n", "about": "These values are gathered from the members' own records, and the series may have further members that aren't given here. A pair of members is compared in the methods that have both. The methods disagree on it if two put it in opposite orders, each by more than any stated margin, and it's otherwise too close to tell if one is within that margin. Signs are counted likewise. A percentage is null where the mean size is within the margin. Agreement between methods doesn't show that they're right.", "quantities": [{"quantity": "the threshold at 0 K of dissociative attachment, with the electron on what is lost, in eV", "methods_and_checks": ["A threshold is the least energy that an electron has to bring for the parts at rest, with no barrier or resonance calculated, and a negative one means that the step gives out energy. Single points in PySCF, in a triple-zeta basis with diffuse functions (quadruple zeta for CCSD(T)), on ωB97X-D3(BJ) structures, with a shared spin–orbit shift and, unless the value is vertical, zero-point energy. A member may never have been made. Each ion has the lowest form that any start reached. Other isomers weren't searched for, and may lie lower. Thresholds of attachment aren't checked against measurements."], "members": [{"member": "e⁻ + InMe2I → InMe2 + I⁻", "ωB97M-V": 0.21, "PBE0-D3(BJ)": 0.22, "r²SCAN-D4": 0.15, "B2GP-PLYP-D3(BJ)": 0.32, "CCSD(T)": 0.22}, {"member": "e⁻ + InMeI2 → InMeI + I⁻", "ωB97M-V": -0.14, "PBE0-D3(BJ)": -0.14, "r²SCAN-D4": -0.23, "B2GP-PLYP-D3(BJ)": -0.06, "CCSD(T)": -0.14}, {"member": "e⁻ + InI3 → InI2 + I⁻", "ωB97M-V": -0.43, "PBE0-D3(BJ)": -0.43, "r²SCAN-D4": -0.51, "B2GP-PLYP-D3(BJ)": -0.35, "CCSD(T)": -0.41}], "agreement": {"margin": 0.05, "all methods": {"on_each_member's_sign": {"agree": 3, "disagree": 0}, "on_each_pair's_order": {"agree": 3, "disagree": 0}}, "PBE0-D3(BJ) against ωB97M-V": {"on_each_member's_sign": {"agree": 3, "disagree": 0}, "on_each_pair's_order": {"agree": 3, "disagree": 0}, "mean_difference": 0.00333, "mean_absolute_difference_as_percent_of_the_mean_size": 1.3, "mean_absolute_difference_in_changes_between_members_as_percent_of_their_mean_size": 1.6}, "r²SCAN-D4 against ωB97M-V": {"on_each_member's_sign": {"agree": 3, "disagree": 0}, "on_each_pair's_order": {"agree": 3, "disagree": 0}, "mean_difference": -0.0767, "mean_absolute_difference_as_percent_of_the_mean_size": 29.5, "mean_absolute_difference_in_changes_between_members_as_percent_of_their_mean_size": 4.7}, "B2GP-PLYP-D3(BJ) against ωB97M-V": {"on_each_member's_sign": {"agree": 3, "disagree": 0}, "on_each_pair's_order": {"agree": 3, "disagree": 0}, "mean_difference": 0.09, "mean_absolute_difference_as_percent_of_the_mean_size": 34.6, "mean_absolute_difference_in_changes_between_members_as_percent_of_their_mean_size": 4.7}, "CCSD(T) against ωB97M-V": {"on_each_member's_sign": {"agree": 3, "disagree": 0}, "on_each_pair's_order": {"agree": 3, "disagree": 0}, "mean_difference": 0.01, "mean_absolute_difference_as_percent_of_the_mean_size": 3.8, "mean_absolute_difference_in_changes_between_members_as_percent_of_their_mean_size": 3.1}}}, {"quantity": "the threshold at 0 K of dissociative ionisation, in eV", "methods_and_checks": ["A threshold is the least energy that an electron has to bring for the parts at rest, with no barrier or resonance calculated, and a negative one means that the step gives out energy. Single points in PySCF, in a triple-zeta basis with diffuse functions (quadruple zeta for CCSD(T)), on ωB97X-D3(BJ) structures, with a shared spin–orbit shift and, unless the value is vertical, zero-point energy. A member may never have been made. Each ion has the lowest form that any start reached. Other isomers weren't searched for, and may lie lower. The check that follows covers only the members that are marked as within it. On 16 measured thresholds of dissociative ionisation (of halomethanes, three hydrides and three carbonyls), ωB97M-V is off by a mean of 0.25 eV (2.1%), which passes the limit of 3% that was set beforehand, as do its trends."], "members": [{"member": "e⁻ + InMe2I → InMe2⁺ + I + 2 e⁻", "ωB97M-V": 8.95, "PBE0-D3(BJ)": 9.0, "r²SCAN-D4": 9.05, "B2GP-PLYP-D3(BJ)": 9.02, "CCSD(T)": 9.01}, {"member": "e⁻ + InMeI2 → InMeI⁺ + I + 2 e⁻", "ωB97M-V": 9.44, "PBE0-D3(BJ)": 9.49, "r²SCAN-D4": 9.53, "B2GP-PLYP-D3(BJ)": 9.47, "CCSD(T)": 9.47}, {"member": "e⁻ + InI3 → InI2⁺ + I + 2 e⁻", "ωB97M-V": 9.89, "PBE0-D3(BJ)": 9.95, "r²SCAN-D4": 9.98, "B2GP-PLYP-D3(BJ)": 9.9, "CCSD(T)": 9.9}], "agreement": {"margin": 0.05, "all methods": {"on_each_member's_sign": {"agree": 3, "disagree": 0}, "on_each_pair's_order": {"agree": 3, "disagree": 0}}, "PBE0-D3(BJ) against ωB97M-V": {"on_each_member's_sign": {"agree": 3, "disagree": 0}, "on_each_pair's_order": {"agree": 3, "disagree": 0}, "mean_difference": 0.0533, "mean_absolute_difference_as_percent_of_the_mean_size": 0.6, "mean_absolute_difference_in_changes_between_members_as_percent_of_their_mean_size": 1.1}, "r²SCAN-D4 against ωB97M-V": {"on_each_member's_sign": {"agree": 3, "disagree": 0}, "on_each_pair's_order": {"agree": 3, "disagree": 0}, "mean_difference": 0.0933, "mean_absolute_difference_as_percent_of_the_mean_size": 1.0, "mean_absolute_difference_in_changes_between_members_as_percent_of_their_mean_size": 1.1}, "B2GP-PLYP-D3(BJ) against ωB97M-V": {"on_each_member's_sign": {"agree": 3, "disagree": 0}, "on_each_pair's_order": {"agree": 3, "disagree": 0}, "mean_difference": 0.0367, "mean_absolute_difference_as_percent_of_the_mean_size": 0.4, "mean_absolute_difference_in_changes_between_members_as_percent_of_their_mean_size": 6.4}, "CCSD(T) against ωB97M-V": {"on_each_member's_sign": {"agree": 3, "disagree": 0}, "on_each_pair's_order": {"agree": 3, "disagree": 0}, "mean_difference": 0.0333, "mean_absolute_difference_as_percent_of_the_mean_size": 0.4, "mean_absolute_difference_in_changes_between_members_as_percent_of_their_mean_size": 5.3}}}, {"quantity": "the threshold at 0 K of dissociative attachment, with the electron on what remains, in eV", "methods_and_checks": ["A threshold is the least energy that an electron has to bring for the parts at rest, with no barrier or resonance calculated, and a negative one means that the step gives out energy. Single points in PySCF, in a triple-zeta basis with diffuse functions (quadruple zeta for CCSD(T)), on ωB97X-D3(BJ) structures, with a shared spin–orbit shift and, unless the value is vertical, zero-point energy. A member may never have been made. Each ion has the lowest form that any start reached. Other isomers weren't searched for, and may lie lower. Thresholds of attachment aren't checked against measurements."], "members": [{"member": "e⁻ + InMe2I → InMe2⁻ + I", "ωB97M-V": 1.9, "PBE0-D3(BJ)": 2.04, "r²SCAN-D4": 1.98, "B2GP-PLYP-D3(BJ)": 2.0, "CCSD(T)": 1.83}, {"member": "e⁻ + InMeI2 → InMeI⁻ + I", "ωB97M-V": 0.53, "PBE0-D3(BJ)": 0.69, "r²SCAN-D4": 0.66, "B2GP-PLYP-D3(BJ)": 0.64, "CCSD(T)": 0.5}, {"member": "e⁻ + InI3 → InI2⁻ + I", "ωB97M-V": -0.79, "PBE0-D3(BJ)": -0.65, "r²SCAN-D4": -0.68, "B2GP-PLYP-D3(BJ)": -0.7, "CCSD(T)": -0.79}], "agreement": {"margin": 0.05, "all methods": {"on_each_member's_sign": {"agree": 3, "disagree": 0}, "on_each_pair's_order": {"agree": 3, "disagree": 0}}, "PBE0-D3(BJ) against ωB97M-V": {"on_each_member's_sign": {"agree": 3, "disagree": 0}, "on_each_pair's_order": {"agree": 3, "disagree": 0}, "mean_difference": 0.147, "mean_absolute_difference_as_percent_of_the_mean_size": 13.7, "mean_absolute_difference_in_changes_between_members_as_percent_of_their_mean_size": 0.7}, "r²SCAN-D4 against ωB97M-V": {"on_each_member's_sign": {"agree": 3, "disagree": 0}, "on_each_pair's_order": {"agree": 3, "disagree": 0}, "mean_difference": 0.107, "mean_absolute_difference_as_percent_of_the_mean_size": 9.9, "mean_absolute_difference_in_changes_between_members_as_percent_of_their_mean_size": 1.9}, "B2GP-PLYP-D3(BJ) against ωB97M-V": {"on_each_member's_sign": {"agree": 3, "disagree": 0}, "on_each_pair's_order": {"agree": 3, "disagree": 0}, "mean_difference": 0.1, "mean_absolute_difference_as_percent_of_the_mean_size": 9.3, "mean_absolute_difference_in_changes_between_members_as_percent_of_their_mean_size": 0.7}, "CCSD(T) against ωB97M-V": {"on_each_member's_sign": {"agree": 3, "disagree": 0}, "on_each_pair's_order": {"agree": 3, "disagree": 0}, "mean_difference": -0.0333, "mean_absolute_difference_as_percent_of_the_mean_size": 3.1, "mean_absolute_difference_in_changes_between_members_as_percent_of_their_mean_size": 2.6}}}]}